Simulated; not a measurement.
{"formula": "La2Ti2O7", "space_group": "P2_1", "property": "point defect", "of": {"defect": "Ho on La's site", "site": ["La", "2a", 0.2792, 0.0963, 0.6148]}, "method": {"name": "HSE06 supercell at one k-point, with the atoms relaxed from where r²SCAN left them after a search in PBEsol, and corrected for its size, with r²SCAN's changes of energy in a larger supercell of 176 atoms, with the 4f electrons of Ho held in the core, as many as Ho³⁺ has", "program": "VASP 6.6.1, with our DFT code for the band gap and the permittivities, and pydefect 0.10.1 for the correction", "known_error": "This sort of defect wasn't checked systematically, but donors' levels deeper than 0.1 eV were 0.3 eV from measured ones on average, and anion vacancies' 0.5 eV; any level at which the 4f shell of Ho gains or loses an electron is missing, and so is any charge that needs one; those tests had no larger supercell and no relaxation in the hybrid."}, "notes": ["The 4f electrons of Ho are held in the core, so any band edge, level or trapping that they would bring is left out.", "An electron that might trap itself beside it wasn't sought. This Ho has no valence electron left to give once the defect's charge is 0, so at +2 the further holes are on the host's atoms. Only the nearest neighbours are listed, so longer bonds may be left out. An element's sites are numbered in the order in which the structure lists them.", "The remaining notes are on the crystal's structure and ground state.", "In a wide-gap oxide of Ti, V, Nb, Ta, Mo or W, the gap in r²SCAN is typically 0 to 15% below the measured edge of absorption, by our tests."], "caution": "Some of these results are doubtful; see the notes after them.", "structure": {"cell": {"a": 7.784, "b": 5.564, "c": 13.078, "beta": 98.57}, "sites": [["La", "2a", 0.1474, 0, 0.0819], ["La", "2a", 0.2267, 0.5906, 0.4026], ["La", "2a", 0.2792, 0.0963, 0.6148], ["La", "2a", 0.3505, 0.5429, 0.8894], ["Ti", "2a", 0.0318, 0.5845, 0.6193], ["Ti", "2a", 0.0775, 0.0533, 0.8225], ["Ti", "2a", 0.4168, 0.5491, 0.1741], ["Ti", "2a", 0.4726, 0.0858, 0.379], ["O", "2a", 0.0334, 0.3308, 0.5178], ["O", "2a", 0.0297, 0.8959, 0.686], ["O", "2a", 0.0864, 0.7929, 0.9076], ["O", "2a", 0.1033, 0.3861, 0.7266], ["O", "2a", 0.1216, 0.2734, 0.9303], ["O", "2a", 0.1741, 0.6319, 0.1952], ["O", "2a", 0.2233, 0.0508, 0.3924], ["O", "2a", 0.2733, 0.6612, 0.5932], ["O", "2a", 0.3274, 0.0217, 0.8084], ["O", "2a", 0.3834, 0.2782, 0.1028], ["O", "2a", 0.4033, 0.7633, 0.0611], ["O", "2a", 0.4381, 0.4001, 0.3154], ["O", "2a", 0.476, 0.3302, 0.5197], ["O", "2a", 0.4897, 0.8919, 0.2704]], "relaxed_in": "r²SCAN", "starting_structure": "a measured one from the Crystallography Open Database"}, "values": {"host_band_gap_eV": 4.56, "stable_charges": null, "transition_levels": [{"charges": "+2/0", "above_valence_band_eV": null, "below_conduction_band_eV": null}, {"charges": "0/-1", "above_valence_band_eV": 4.07, "below_conduction_band_eV": 0.49}], "capture_of_a_carrier": {"charge_before": -1, "captures": "hole", "zero_phonon_line_eV": 4.07, "relaxation_energy_eV": 0.96, "mean_phonon_energy_meV": 79, "huang_rhys_factor": 12.2, "classical_barrier_to_nonradiative_capture_eV": 2.51, "emission_peak_if_radiative_eV": 3.11, "emission_width_at_300_K_eV": 0.68}}, "ground_state": {"method": "r²SCAN", "program": "our DFT code", "energy_above_hull_meV_per_atom": 0, "magnetic_order": "none"}, "notes_on_the_results": {"notes": ["Charges from +2 to −2 were calculated, in a supercell of 88 atoms whose images lie 9.6 Å apart. There, at one mean-value k-point, away from Γ, VASP relaxed 165 defect structures with PBEsol, and then, with r²SCAN, the best at each charge that the defect held. A relaxation stops, often at its first step in the second functional, once it is predicted to gain under 4 meV more in the first or 8 meV in the second, and that gain is counted. One that runs out of steps may have up to 50 meV left. The size correction (after Kumagai and Oba) uses a static permittivity of 39 to 93 by axis. Each of three sites of La had its own search through the charges. The numbers here are for the site La3, on which the defect costs least in r²SCAN, to within 0.1 eV, in mid-gap. Of the four sites that La has, only three were calculated.", "VASP then relaxed the perfect cell and five of the defect's structures in HSE06, on the same lattice. The perfect cell's atoms moved by up to 0.03 Å, which gained 0.09 eV, and the defect's structures were given the same moves beforehand. The valence-band top is the perfect cell's highest level, moved by r²SCAN's step from its k-point to the true top. The gap of 4.56 eV is HSE06's by our DFT code on r²SCAN's structure, plus the 0.08 eV by which relaxing widened it at the cell's k-point.", "The study in r²SCAN has these doubts. At a charge of +2, but for the move of the valence-band top to HSE06's, holes are bound hardly more deeply than in the perfect crystal, if at all, and may lie on the host. So that charge isn't counted. The charge +1 misses being stable by 0.38 eV. But its hole is taken to move with the valence-band top from r²SCAN to HSE06, which adds 0.69 eV, while those at +2 aren't, in much the same structure. So it may be stable, and its energy and levels aren't settled. Whether a charge more positive than 0 is stable isn't known, since that turns on an energy that this method can't give. The hybrid started only from its structures, so a level beside a charge of +2 isn't settled here either.", "With r²SCAN, VASP also relaxed the states that are stable or nearly so in a larger supercell, of 176 atoms whose images lie 13.6 Å apart, and corrected them likewise. That changed their energies by +0.09 eV at +2, −0.04 eV at +1, −0.03 eV at 0, −0.04 eV at −1 and −0.09 eV at −2. HSE06 wasn't run in that cell, and its energies at those charges are given the same changes.", "As the Fermi level rises through the gap, the defect's charge seems to go from +2 to 0, then −1. (+2/0) isn't settled, and came out 1.11 eV above the valence-band top and 3.45 eV below the conduction-band bottom. It takes more than one electron at once (negative U), and there the charge +1 lies 0.57 eV higher. (0/−1) lies 4.07 eV above the valence-band top and 0.49 eV below the conduction-band bottom.", "Counting from the valence-band top, the study from r²SCAN's energies, in HSE06's gap of 4.48 eV on r²SCAN's structure, has (+2/0) at 0.92 eV. Not all of that study's levels are settled.", "At a charge of 0, it has 8 O at 2.30 to 2.59 Å, where La had 9 O at 2.42 to 2.89 Å (of which 1 O is now 3.16 Å away). At a charge of −1, with one unpaired electron and 85% of the atoms' spin on one Ti, it has 8 O at 2.31 to 2.59 Å, where La had 9 O at 2.42 to 2.89 Å (of which 1 O is now 3.23 Å away). At a charge of +2, it has 8 O at 2.26 to 2.76 Å, where La had 9 O at 2.42 to 2.89 Å (of which 1 O is now 2.93 Å away), and one O atom has moved 1.0 Å off its site, and two O have formed a bond of 1.47 Å.", "The defect's own relaxation in HSE06 gained 0.07 eV at +2, 0.06 eV at +1, 0.02 eV at 0, 0.33 eV at −1 and 0.03 eV at −2.", "At a charge of −1 the defect can capture a hole from the valence-band top, which frees 4.07 eV. The atoms then move, by 1.9 amu^½ Å in mass-weighted distance, and give 0.96 eV to phonons, so the emission peaks at 3.11 eV. Of that relaxation, 0.28 eV is the correction for the cell's size, mostly for the ions' polarisation beyond it. The motion and its forces are only those within the cell. By the forces that set off that motion, the phonons' mean energy is 79 meV, and so the Huang–Rhys factor is 12. That makes the band 0.65 eV wide at half its height in the cold, and 0.68 eV at 300 K. The two states' parabolas cross 2.5 eV up, which is the classical barrier to capture without light. Any error in HSE06's gap passes into these energies. Stiff modes rule the phonons' mean energy, so the Huang–Rhys factor is a lower bound. This isn't the light of a transition within Ho's own d or f shells, which wasn't calculated. In our one test, HSE06 put the emission of C in GaN 0.6 eV too low.", "The levels on the other sites are only for information, and are from r²SCAN's energies in the first supercell, counted from HSE06's valence-band top. On La2 it costs 0.17 eV more in mid-gap, and has (+2/0) at 0.91 eV. On La4 it costs 0.33 eV more in mid-gap, and has (+4/+3) at 0.43 eV; (+3/0) at 1.07 eV, though that isn't settled. On La4 the levels aren't settled, since at a charge of +1 a run didn't finish or didn't settle. So a lower state on another site may have been missed.", "In the study in r²SCAN, the last electron at a charge of −1 is bound hardly more deeply, if at all, than one that traps itself in the perfect crystal, which gains 0.32 eV with its self-interaction avoided. So it may belong or pass to the host, and that charge may not be stable. In such a compound of Ti, HSE06's gap may be too wide as well as too narrow, and the levels' depths err with it."]}, "run_times": {"this_property": ["Our DFT code, r²SCAN single point (44 atoms, 18 k-points): 28 s on 4 vCPUs (Intel Xeon 6975P-C).", "Our DFT code, HSE06 single point with band energies (44 atoms, 12 k-points, bands at 7 k-points): 14 min on 16 vCPUs (AMD EPYC).", "Our DFT code, r²SCAN single point with band energies (44 atoms, 36 k-points, bands at 4 k-points): 53 s on 4 vCPUs (AMD EPYC 9R45).", "Our DFT code, r²SCAN DFPT Γ-point phonons, permittivity and Born charges with their ground state (44 atoms, 18 k-points, further k-points of its own for the field's response): 3.8 min on 16 vCPUs (AMD EPYC).", "Our DFT code, r²SCAN DFPT Γ-point phonons with their ground state (44 atoms, 72 k-points): 27 min on 16 vCPUs (AMD EPYC).", "pydefect, finite-size charge corrections, 197 runs: 2 to 10 s each on 4 vCPUs, summing to 8.2 min.", "Its runs, timed or not, include those on the perfect crystal, and the semilocal search for the defect's structures."]}}